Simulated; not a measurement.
{"formula": "Sr3Ir2Zn4", "space_group": "C2/m", "property": "relaxed structure and formation energy", "method": {"name": "r²SCAN", "program": "our DFT code", "known_error": "On alloys and other crystals with few anions or none in our tests, it missed measured formation enthalpies by 0.05 eV per atom and volumes by 1.5% on average. Its competing phases and elements may have used any of our builds. Put on one zero, their energies agreed within 0.13 meV per atom in nine of ten, but about one magnetic run in fifty ended in another state."}, "notes": ["A learned potential took the relaxation's first steps, and DFT finished it. No distortion of lower symmetry was looked for, except any that an order of spins or orbitals brings, so the crystal may be unstable against one.", "The values with spin–orbit coupling rest on a further run, with no atom moved. All the others leave it out. In our tests on six compounds, our DFT code and VASP differed by 0.01 eV per atom on average in the coupling's effect on the formation energy.", "The hull is built from a list of measured and predicted phases of these elements, in the same method. Most of those were relaxed by a learned potential and then loosely by DFT, which in a few left the potential's cell as it was.", "In our tests the cohesive energies of 22 transition metals missed by 0.4 eV per atom on average, and a compound carries its elements' errors in proportion.", "The states at the Fermi level are averaged over about 0.1 eV.", "A label such as Sr1 counts that element's sites, in the structure's order.", "The formation energy is relative to fcc Sr (ferromagnetic in r²SCAN, unlike the real metal; the moments lower that metal by about 8 meV per Sr atom), fcc Ir and hcp Zn.", "Our list of phases has no other structure of this formula, so none was compared."], "values": {"formation_energy_eV_per_atom": -0.289, "energy_above_hull_meV_per_atom": 68, "cohesive_energy_eV_per_atom": 3.12, "band_gap_eV": 0.0, "states_at_fermi_level_per_eV_per_atom": 0.43, "unenhanced_sommerfeld_coefficient_mJ_per_K2_per_mol_of_atoms": 1.01, "density_g_per_cm3": 7.17, "volume_Å3_per_atom": 23.37, "magnetic_order": "none", "formation_energy_with_spin_orbit_eV_per_atom": -0.275, "band_gap_with_spin_orbit_eV": 0.0, "states_at_fermi_level_with_spin_orbit_per_eV_per_atom": 0.46, "dimensions_of_bonding": 3, "is_polar": false, "nearest_neighbours_Å": {"Ir–Zn": 2.45, "Sr–Zn": 3.11}, "neighbours": {"Sr1": "8 Zn (4 at 3.21, 2 at 3.38 and 2 at 3.67 Å) and 4 Ir at 3.47 Å", "Sr2": "8 Zn at 3.11 to 3.58 Å, 3 Ir (1 at 3.22 and 2 at 3.24 Å) and 1 Sr at 3.53 Å", "Ir": "4 Zn (1 at 2.45, 2 at 2.51 and 1 at 2.60 Å) and 5 Sr (1 at 3.22, 2 at 3.24 and 2 at 3.47 Å)", "Zn1": "3 Ir (2 at 2.51 and 1 at 2.60 Å), 2 Zn at 3.02 Å and 6 Sr at 3.11 to 3.67 Å", "Zn2": "1 Ir at 2.45 Å, 2 Zn at 2.69 Å and 6 Sr at 3.17 to 3.38 Å"}, "lowest_mixture_of_other_formulas": [{"formula": "Sr3Ir2Zn3", "space_group": "Cmcm", "share_of_atoms": 0.533, "formation_energy_eV_per_atom": -0.355, "structure_is_from": "Alexandria"}, {"formula": "SrIrZn3", "space_group": "P4/nmm", "share_of_atoms": 0.333, "formation_energy_eV_per_atom": -0.379, "structure_is_from": "OQMD"}, {"formula": "Sr3IrZn2", "space_group": "Pnma", "share_of_atoms": 0.133, "formation_energy_eV_per_atom": -0.308, "structure_is_from": "Alexandria"}], "energy_above_that_mixture_meV_per_atom": 68}, "structure": {"cell": {"a": 11.217, "b": 4.369, "c": 9.225, "beta": 111.5}, "sites": [["Sr", "2a", 0, 0, 0], ["Sr", "4i", 0.3812, 0, 0.311], ["Ir", "4i", 0.3353, 0, 0.7006], ["Zn", "4i", 0.1534, 0, 0.4267], ["Zn", "4i", 0.2766, 0, 0.9321]], "relaxed_in": "r²SCAN", "before_relaxation": {"source": "a calculated one from the Alexandria database", "space_group": "C2/m", "cell": {"a": 11.213, "b": 4.478, "c": 9.198, "beta": 111.22}, "sites": [["Sr", "2a", 0, 0, 0], ["Sr", "4i", 0.3768, 0, 0.312], ["Ir", "4i", 0.3393, 0, 0.6976], ["Zn", "4i", 0.1462, 0, 0.4263], ["Zn", "4i", 0.2778, 0, 0.9318]]}}, "notes_on_the_results": {"notes": ["No lower state came from starting with parallel or opposed spins."]}, "run_times": {"relaxation_and_ground_state": ["The learned potential PET-MAD, first guess at the structure, which DFT may not use (9 atoms): 12 s on 4 vCPUs (AMD EPYC).", "Our DFT code, r²SCAN single point, 3 runs (9 atoms): from 11 s (192 k-points, light settings) to 13 s (48 k-points, spin-polarised) on 4 vCPUs (AMD EPYC), summing to 36 s.", "Our DFT code, r²SCAN single point, 9 runs: from 6 s (9 atoms, 180 k-points, spin-polarised, light settings) to 21 s (18 atoms, 96 k-points, spin-polarised, light settings) on 16 vCPUs (AMD EPYC), summing to 1.9 min.", "Our DFT code, r²SCAN relaxation (9 atoms, 240 k-points, 6 steps): 15 s on 16 vCPUs (Intel Xeon).", "Our DFT code, r²SCAN single point with band energies (9 atoms, 240 k-points, bands at 315 k-points): 13 s on 16 vCPUs (AMD EPYC).", "Our DFT code, r²SCAN single point with density of states (9 atoms, 120 k-points, 960-point k-mesh for the density of states): 10 s on 16 vCPUs (AMD EPYC).", "Our DFT code, r²SCAN+SOC single point with density of states (9 atoms, 120 k-points, 960-point k-mesh for the density of states): 40 s on 16 vCPUs (AMD EPYC).", "Together these used 55 vCPU-minutes."]}}